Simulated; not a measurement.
{"formula": "C16H13BrN2O3", "space_group": "Cc", "property": "electric field gradients and quadrupole couplings", "method": {"name": "r²SCAN+rVV10", "program": "dft", "known_error": "In our tests on 74 crystals, 83 quadrupole couplings of various elements lay typically 10% from the measured ones, and within 25% four times in five, though small ones can be far off."}, "notes": ["The gradients are for atoms at rest. Vzz is the tensor's principal value of largest size. A coupling is the size of eQVzz/h, for the isotope's tabulated quadrupole moment Q (Stone, IAEA, INDC(NDS)-0833, 2021). A site's number counts its element's sites in the structure's order.", "Our tests had no ²H, and no ¹⁴N in a molecule. Where water or a CH₃, NH₃ or NH₄ group turns, a measured coupling is an average, and can be far smaller.", "The remaining notes are on the crystal's structure and ground state.", "In a crystal of molecules, the gap in r²SCAN+rVV10 was typically 35 to 45% narrower than by G₀W₀ in our tests."], "caution": "Some of these results are doubtful; see the notes after them.", "structure": {"cell": {"a": 24.923, "b": 4.609, "c": 12.3, "beta": 99.04}, "sites": [["C", "4a", 0, -0.0078, 0], ["C", "4a", 0.004, 0.0803, 0.3059], ["C", "4a", 0.0429, 0.1899, 0.004], ["C", "4a", 0.0464, 0.1163, 0.8072], ["C", "4a", 0.0642, 0.2494, 0.9071], ["C", "4a", 0.0737, 0.3624, 0.0875], ["C", "4a", 0.1095, 0.4843, 0.5369], ["C", "4a", 0.148, 0.2644, 0.5847], ["C", "4a", 0.2367, 0.228, -0.0063], ["C", "4a", 0.2754, 0.4516, 0.0372], ["C", "4a", 0.2809, 0.4579, 0.6473], ["C", "4a", 0.3087, 0.4222, 0.4686], ["C", "4a", 0.3189, 0.2499, 0.6873], ["C", "4a", 0.3482, 0.2199, 0.5088], ["C", "4a", 0.353, 0.1379, 0.6184], ["C", "4a", 0.4809, 0.3604, 0.9004], ["H", "4a", 0.0655, 0.159, 0.7356], ["H", "4a", 0.0703, 0.3753, 0.1737], ["H", "4a", 0.1723, 0.1734, 0.4324], ["H", "4a", 0.1717, 0.4408, 0.2699], ["H", "4a", 0.1801, 0.1119, 0.2499], ["H", "4a", 0.2333, 0.1726, 0.9065], ["H", "4a", 0.2548, 0.4477, 0.2006], ["H", "4a", 0.3038, 0.4833, 0.3826], ["H", "4a", 0.3228, 0.1753, 0.7717], ["H", "4a", 0.3749, 0.1303, 0.4558], ["H", "4a", 0.448, 0.2046, 0.895], ["H", "4a", 0.4824, 0.4406, 0.0727], ["H", "4a", 0.4884, 0.3053, 0.7306], ["O", "4a", 0.1046, 0.4508, 0.9269], ["O", "4a", 0.1544, 0.2222, 0.6859], ["O", "4a", 0.188, 0.2658, 0.3051], ["N", "4a", 0.1739, 0.1116, 0.5147], ["N", "4a", 0.2088, 0.0985, 0.0587], ["Br", "4a", 0.4077, 0.129, 0.1783]], "relaxed_in": "r²SCAN+rVV10", "starting_structure": "a measured one from the Crystallography Open Database"}, "values": {"sites": {"C1": {"Vzz_1e21_V_per_m2": 2.73, "asymmetry": 0.23}, "C2": {"Vzz_1e21_V_per_m2": 2.85, "asymmetry": 0.03}, "C3": {"Vzz_1e21_V_per_m2": 2.1, "asymmetry": 0.38}, "C4": {"Vzz_1e21_V_per_m2": 2.35, "asymmetry": 0.29}, "C5": {"Vzz_1e21_V_per_m2": -3.69, "asymmetry": 0.55}, "C6": {"Vzz_1e21_V_per_m2": 2.15, "asymmetry": 0.26}, "C7": {"Vzz_1e21_V_per_m2": 3.08, "asymmetry": 0.88}, "C8": {"Vzz_1e21_V_per_m2": 2.8, "asymmetry": 0.48}, "C9": {"Vzz_1e21_V_per_m2": 2.56, "asymmetry": 0.35}, "C10": {"Vzz_1e21_V_per_m2": 2.46, "asymmetry": 0.38}, "C11": {"Vzz_1e21_V_per_m2": 3.23, "asymmetry": 0.15}, "C12": {"Vzz_1e21_V_per_m2": 2.97, "asymmetry": 0.09}, "C13": {"Vzz_1e21_V_per_m2": 2.47, "asymmetry": 0.3}, "C14": {"Vzz_1e21_V_per_m2": 2.42, "asymmetry": 0.21}, "C15": {"Vzz_1e21_V_per_m2": -3.5, "asymmetry": 0.61}, "C16": {"Vzz_1e21_V_per_m2": 2.69, "asymmetry": 0.11}, "H1": {"Vzz_1e21_V_per_m2": 2.85, "asymmetry": 0.07, "isotope": "2H", "quadrupole_coupling_size_MHz": 0.197, "highest_NQR_line_MHz": 0.151}, "H2": {"Vzz_1e21_V_per_m2": 2.96, "asymmetry": 0.05, "isotope": "2H", "quadrupole_coupling_size_MHz": 0.205, "highest_NQR_line_MHz": 0.156}, "H3": {"Vzz_1e21_V_per_m2": 2.25, "asymmetry": 0.27, "isotope": "2H", "quadrupole_coupling_size_MHz": 0.155, "highest_NQR_line_MHz": 0.127}, "H4": {"Vzz_1e21_V_per_m2": 3.77, "asymmetry": 0.12, "isotope": "2H", "quadrupole_coupling_size_MHz": 0.26, "highest_NQR_line_MHz": 0.203}, "H5": {"Vzz_1e21_V_per_m2": 3.48, "asymmetry": 0.14, "isotope": "2H", "quadrupole_coupling_size_MHz": 0.24, "highest_NQR_line_MHz": 0.189}, "H6": {"Vzz_1e21_V_per_m2": 2.66, "asymmetry": 0.09, "isotope": "2H", "quadrupole_coupling_size_MHz": 0.184, "highest_NQR_line_MHz": 0.142}, "H7": {"Vzz_1e21_V_per_m2": 2.73, "asymmetry": 0.05, "isotope": "2H", "quadrupole_coupling_size_MHz": 0.188, "highest_NQR_line_MHz": 0.144}, "H8": {"Vzz_1e21_V_per_m2": 2.91, "asymmetry": 0.07, "isotope": "2H", "quadrupole_coupling_size_MHz": 0.201, "highest_NQR_line_MHz": 0.154}, "H9": {"Vzz_1e21_V_per_m2": 2.9, "asymmetry": 0.08, "isotope": "2H", "quadrupole_coupling_size_MHz": 0.2, "highest_NQR_line_MHz": 0.154}, "H10": {"Vzz_1e21_V_per_m2": 2.9, "asymmetry": 0.07, "isotope": "2H", "quadrupole_coupling_size_MHz": 0.2, "highest_NQR_line_MHz": 0.154}, "H11": {"Vzz_1e21_V_per_m2": 2.91, "asymmetry": 0.06, "isotope": "2H", "quadrupole_coupling_size_MHz": 0.201, "highest_NQR_line_MHz": 0.154}, "H12": {"Vzz_1e21_V_per_m2": 2.91, "asymmetry": 0.06, "isotope": "2H", "quadrupole_coupling_size_MHz": 0.201, "highest_NQR_line_MHz": 0.154}, "H13": {"Vzz_1e21_V_per_m2": 2.87, "asymmetry": 0.06, "isotope": "2H", "quadrupole_coupling_size_MHz": 0.198, "highest_NQR_line_MHz": 0.152}, "O1": {"Vzz_1e21_V_per_m2": 14.6, "asymmetry": 0.35, "isotope": "17O", "quadrupole_coupling_size_MHz": 9.05, "highest_NQR_line_MHz": 2.65}, "O2": {"Vzz_1e21_V_per_m2": -13.6, "asymmetry": 0.57, "isotope": "17O", "quadrupole_coupling_size_MHz": 8.44, "highest_NQR_line_MHz": 2.4}, "O3": {"Vzz_1e21_V_per_m2": -13.6, "asymmetry": 0.81, "isotope": "17O", "quadrupole_coupling_size_MHz": 8.41, "highest_NQR_line_MHz": 2.29}, "N1": {"Vzz_1e21_V_per_m2": -7.05, "asymmetry": 0.91, "isotope": "14N", "quadrupole_coupling_size_MHz": 3.48, "highest_NQR_line_MHz": 3.4}, "N2": {"Vzz_1e21_V_per_m2": -11.1, "asymmetry": 0.32, "isotope": "14N", "quadrupole_coupling_size_MHz": 5.46, "highest_NQR_line_MHz": 4.54}, "Br": {"Vzz_1e21_V_per_m2": 73.1, "asymmetry": 0.07, "Vzz_axis": "towards a neighbouring C", "isotope": "79Br", "quadrupole_coupling_size_MHz": 545, "highest_NQR_line_MHz": 273}}}, "ground_state": {"method": "r²SCAN+rVV10", "program": "dft", "energy_above_hull_meV_per_atom": 275, "magnetic_order": "none"}, "notes_on_the_results": {"notes": ["Among the atoms of Br, Vzz lies along 2 different directions.", "By Löwdin's projections, Br's p orbital along the axis of Vzz holds 1.20 electrons, and the two across it 1.94 each on average. These counts move charge from anions to cations, so they compare only between sites with like neighbours, and to about 0.03 electron. In our tests such counts followed large changes of a gradient, but not always those of about 10%.", "Where the asymmetry is near 1, Vzz's sign and axis say little."]}, "run_times": {"this_property": ["r²SCAN+rVV10 single point with electric field gradients (70 atoms, 60 k-points): 36 s on 16 vCPUs (AMD EPYC).", "r²SCAN+rVV10 single point (70 atoms, 60 k-points): 52 s on 16 vCPUs (AMD EPYC).", "Together these used 23 vCPU-minutes."]}}